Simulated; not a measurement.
{"material": "amorphous Hf₆₀Si₄₀ oxynitride with 50% N", "nominal_atomic_percent": {"Hf": 23.08, "N": 30.77, "O": 30.77, "Si": 15.38}, "how_its_cells_were_made": "The learned potential PET-MAD-S 1.6 cooled 6 melts of about 104 atoms (starting temperature 3900 to 4400 K) at 86 to 96 K/ps, with its pressure corrected to DFT's, to 45% of their starting temperature, and then to 300 K in a few ps. VASP, in r²SCAN+rVV10 without spin, then relaxed each glass's atoms and volume at 0 K. Springs kept the hot anions from pairing. So fast a quench leaves more disorder than a real glass has, and the composition may really crystallise or unmix.", "cell": "Number 6 of 6. One cell's values scatter about the glass's.", "atoms_in_the_cell": {"Hf": 24, "N": 32, "O": 32, "Si": 16}, "structure": {"method": "A learned potential's quench, last relaxed in r²SCAN+rVV10 by our DFT code.", "cubic_cell_side_angstrom": 10.833, "positions_angstrom": {"Hf": [[1.7, 3.68, 10.56], [4.63, 8.7, 1.39], [6.06, 0.01, 10.08], [3.28, 8.78, 4.44], [10.18, 3.81, 7.7], [2.65, 3.14, 7.36], [0.15, 8.99, 4.16], [4.49, 5.32, 1.36], [8.61, 10.49, 2.93], [9.66, 5.21, 1.89], [10.08, 7.95, 7.65], [6.79, 5.28, 3.71], [8.08, 5.28, 9.85], [7.38, 2.74, 1.81], [5.21, 6.75, 6.53], [4.18, 3.43, 3.98], [10.83, 0.98, 1.05], [3.42, 1.26, 1.06], [8.87, 0.28, 6.51], [10.21, 8.36, 0.74], [1.8, 6.31, 2.93], [5.1, 3.22, 9.71], [1.82, 1.36, 4.34], [0.68, 1.0, 8.65]], "N": [[0.92, 3.04, 8.75], [8.62, 3.47, 9.04], [9.74, 7.93, 5.67], [9.69, 1.05, 10.09], [6.64, 0.26, 6.01], [5.35, 10.79, 1.19], [9.31, 4.38, 5.88], [10.75, 2.44, 4.1], [9.05, 6.06, 8.03], [5.16, 4.98, 5.26], [5.78, 4.0, 2.48], [9.52, 10.4, 4.72], [6.83, 2.04, 10.64], [1.69, 1.9, 2.32], [3.93, 7.15, 10.7], [8.42, 3.92, 3.34], [4.38, 1.14, 9.73], [7.74, 0.4, 8.73], [6.8, 0.98, 3.28], [10.49, 9.94, 2.16], [1.27, 7.95, 10.75], [5.84, 7.0, 2.31], [10.16, 10.11, 7.87], [4.03, 1.41, 3.17], [2.76, 2.88, 5.31], [2.52, 1.05, 7.6], [4.81, 8.63, 5.9], [7.32, 6.53, 5.6], [2.25, 5.44, 0.94], [10.79, 3.43, 1.09], [5.94, 5.38, 10.27], [1.83, 10.14, 4.57]], "O": [[8.18, 4.31, 0.8], [5.89, 2.7, 5.19], [3.31, 3.89, 9.19], [1.76, 1.59, 10.64], [8.96, 1.35, 1.87], [9.43, 6.41, 0.21], [3.96, 3.27, 0.64], [4.88, 3.12, 7.55], [7.45, 8.93, 6.75], [10.81, 7.21, 2.41], [3.41, 5.06, 3.15], [1.12, 7.52, 7.48], [8.34, 2.01, 5.28], [2.9, 10.0, 0.87], [7.5, 8.67, 4.0], [5.1, 10.23, 8.03], [4.85, 9.64, 3.34], [6.93, 4.55, 7.2], [3.16, 7.85, 2.55], [1.23, 4.81, 6.97], [9.09, 8.91, 9.9], [10.16, 1.8, 7.16], [0.52, 4.76, 3.18], [0.59, 10.31, 10.43], [3.43, 6.17, 7.22], [5.94, 8.57, 10.5], [8.05, 8.85, 1.62], [5.84, 7.19, 8.33], [1.73, 5.82, 9.28], [8.3, 6.49, 2.88], [1.74, 7.45, 4.61], [2.79, 9.73, 9.12]], "Si": [[5.43, 7.05, 9.87], [7.33, 7.76, 2.58], [8.24, 1.92, 9.62], [1.96, 9.45, 10.49], [1.89, 6.12, 7.65], [8.08, 8.05, 5.45], [5.28, 0.32, 2.85], [5.73, 3.85, 6.38], [3.64, 0.18, 8.49], [8.24, 5.47, 6.61], [0.57, 3.16, 2.68], [9.33, 3.24, 4.63], [5.91, 9.73, 6.63], [6.84, 1.42, 4.9], [9.18, 10.4, 9.26], [2.3, 6.63, 10.6]]}}, "density": {"method": "The volume that VASP's r²SCAN+rVV10 gave after the learned potential's quench.", "known_error": "It was 4% from the measured density (root mean square) in 45 oxide glasses and dense films.", "g_per_cm3": 7.44}, "thermal_conductivity": {"method": "Calculated by the harmonic theory of Allen and Feldman, in r²SCAN+rVV10 without spin, by our plane-wave PAW DFT code. That relaxed the cell's atoms again at its volume, to 0.003 eV/Å, and found its force constants by perturbation theory, at 500 eV and Γ. They were interpolated to 4×4×4 wavevectors, with the long-ranged forces of the Born charges. A mode's diffusivity sums its couplings to the others by the heat flux, and we gave that sum's delta function a Gaussian's standard deviation of 1.3 meV, which is four spacings of the lower half of the modes. The modes have Bose–Einstein statistics, and the structure is frozen at every temperature. Anharmonicity, the long free paths of sound waves, any electrons' heat and a film's interfaces are left out.", "known_error": "It usually reads low, and it failed its check on films. For about 55 bulk oxide glasses at room temperature, it gave a median 0.8 of the measured value, and 0.65 to 1.1 for eight in ten. About a quarter of those were measured as diffusivities, which we multiplied by our own heat capacities. For 19 oxide and nitride films the median was 0.8 too, but that range was 0.5 to 1.6, and it predicted the changes between one laboratory's films no better than assuming none. In–Zn and In–Ga–Zn oxides read 0.45 to 0.75, and no oxide of Hf or Zr could be checked. Other temperatures are nearly unchecked, and the cold values can be much lower still, as Si₃N₄'s was at 100 K.", "at_300_k_w_per_m_k": 0.677, "along_x_y_and_z_at_300_k_w_per_m_k": [0.672, 0.735, 0.622], "by_temperature_w_per_m_k": {"100 K": 0.311, "150 K": 0.437, "200 K": 0.539, "250 K": 0.617, "300 K": 0.677, "400 K": 0.757, "500 K": 0.804, "600 K": 0.834}}, "dielectric_response": {"method": "Perturbation theory in r²SCAN+rVV10 by our DFT code, on a shifted 2×2×2 mesh, with the ions' part from the harmonic modes at Γ. One soft mode can dominate that part in a cell.", "known_error": "These weren't themselves checked against measurements. In 356 oxide cells both constants were a median 2% above those of a method in VASP, whose static constant erred by about 25% against measured oxides. That one was 1.6 to 1.8 times too high for five of nine films with much La or Zr, and only 0.4 to 0.6 of the four highest measured constants, those of Nb₂O₅, SrTa₂O₆, LaLuO₃ and a bismuth borate.", "electronic_dielectric_constant": 4.86, "static_dielectric_constant": 17.5, "mean_born_charges_e": {"Hf": 4.72, "N": -2.87, "O": -2.36, "Si": 3.37}}, "run_times": ["r²SCAN+rVV10 relaxation, perturbation theory with a field and Allen–Feldman sums in our DFT code (104 atoms): 736 s on 16 vCPUs (AMD EPYC)."]}